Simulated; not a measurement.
{"formula": "GaSb", "space_group": "F-43m", "property": "sound speeds, the Debye temperature, and rough estimates of the thermal conductivity", "method": {"name": "Christoffel's equation for sound, starting from the crystal as relaxed in BLYP", "program": "dft", "run_in": "BLYP", "by_quantity": ["Debye temperature, longitudinal speed of sound, transverse speed of sound: BLYP, from the elastic constants"], "in_general": "The elastic constants, from strained cells in the ground state's own method, give the speeds and the Debye temperature. Cahill's model gives the conductivity of a glass, and Slack's formula a rough one for the crystal, with no scattering calculated and the anharmonicity guessed from Poisson's ratio. In our test on 51 measured crystals, with r²SCAN's elastic constants, Slack's was typically off by a factor of 2.6, either way. The ground state's own program gives the stresses. Our own scripts fit the elastic constants to them, and apply the published formulas."}, "structure": {"cell": {"a": 6.353}, "sites": [["Ga", "4a", 0, 0, 0], ["Sb", "4c", 0.25, 0.25, 0.25]], "relaxed_in": "BLYP", "starting_structure": "a calculated one from the Materials Project"}, "values": {"longitudinal_sound_speed_of_a_polycrystal_in_km/s": 3.78, "shear_sound_speed_of_a_polycrystal_in_km/s": 2.31, "Debye_mean_of_the_sound_speeds_in_km/s": 2.54, "highest_sound_speed_in_any_direction_in_km/s": 4.0, "lowest_sound_speed_in_any_direction_in_km/s": 1.97, "acoustic_impedance_of_a_polycrystal_in_MRayl": 18.7, "Debye_temperature_from_the_elastic_constants_in_K": 238, "least_lattice_thermal_conductivity_at_300_K_by_Cahill's_model_in_W/(m_K)": 0.45, "lattice_thermal_conductivity_at_300_K_by_Slack's_formula_in_W/(m_K)": null}, "notes_on_the_results": {"notes": ["Sound, from the elastic constants by the DFT code's BLYP: in a polycrystal 3.78 km/s lengthwise and 2.31 in shear, from a bulk modulus of 35.5 GPa, a shear modulus of 26.5 GPa and a density of 4.96 g/cm³. Its acoustic impedance is 18.7 MRayl.", "The three waves' speeds in km/s are 3.51, 2.57 and 2.57 along a. Over all directions they range from 1.97 to 4.00.", "Debye temperature: 238 K, from a mean speed of 2.54 km/s, which is over the single crystal's directions and weights the slowest waves most.", "Cahill's model gives 0.45 W/(m K) at 300 K for the conductivity that its lattice would have as a glass, which is roughly the least that it could have.", "In BLYP it is a metal, whose electrons carry and scatter heat, so Slack's estimate is left out."]}, "run_times": {"this_calculation": ["BLYP relaxation in a fixed cell for the elastic constants, 2 runs (2 atoms, 18×18×18 k-mesh, 3 steps): 16 to 21 s each on 16 vCPUs (Intel Xeon)."]}}